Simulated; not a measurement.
{"formula": "RuRh5Pt6", "space_group": "Immm", "property": "Mössbauer parameters", "of": {"nucleus": "99Ru"}, "method": {"name": "r²SCAN", "program": "dft", "known_error": "In our tests its isomer shifts missed 11 measured ones by 0.06 mm/s on average, of a range of 1.9."}, "notes": ["The parameters are for atoms at rest. Velocities are for the γ ray of 89.4 keV. The coupling is eQVzz, for the excited level's tabulated quadrupole moment Q of +231 mb (Stone, IAEA, INDC(NDS)-0833, 2021).", "The hyperfine field rests on the calculated magnetic order, leaves out its orbital and dipolar parts, which can be as large, and isn't given as a value. In our tests on two oxides, with parallel spins, it was 0.9 and 2.9 times the measured one.", "The isomer shift is against Ru metal, from the density at the nucleus by a straight line that is fitted to the measured shifts of 11 sites. Four of those are complex ions, which we calculated in salts of our own choice. We haven't compared this nucleus's calculated couplings with measured ones.", "Spin–orbit coupling is left out, which can move the gradients at and beside Pt. In our tests it moved some heavy elements' by next to nothing, and Bi's in Bi₂Se₃ by over half.", "The gradients are those of the magnetic state, whose order, uneven filling of the orbitals or slight distortion can give a site a gradient or an asymmetry that the structure's symmetry forbids.", "The remaining notes are on the crystal's structure and ground state.", "The magnetic orders were compared without spin–orbit coupling, which is strong on Ru, and can change which is lowest.", "r²SCAN can give a metal moments that are too large, or that the real one lacks, and can choose the wrong order."], "structure": {"cell": {"a": 3.87, "b": 7.752, "c": 11.615}, "sites": [["Ru", "2a", 0, 0, 0], ["Rh", "2d", 0.5, 0, 0.5], ["Rh", "4i", 0, 0, 0.335], ["Rh", "4j", 0.5, 0, 0.1641], ["Pt", "4h", 0, 0.2515, 0.5], ["Pt", "8l", 0, 0.2491, 0.1667]], "relaxed_in": "r²SCAN", "starting_structure": "a calculated one from the Alexandria database"}, "values": {"sites": {"Ru": {"isomer_shift_mm_per_s": -0.29, "quadrupole_coupling_mm_per_s": 0.07, "Vzz_1e21_V_per_m2": 0.86, "asymmetry": 0.72, "Vzz_axis": "along c", "contact_hyperfine_field_T": null}}}, "ground_state": {"method": "r²SCAN", "program": "dft", "energy_above_hull_meV_per_atom": 21, "magnetic_order": "antiferromagnetic"}, "notes_on_the_results": {"notes": ["At Ru the calculation gives a contact hyperfine field of size 20.9 T.", "By Löwdin's projections, Ru's d orbitals hold 7.15 electrons, and dxy + dx²−y² − (dxz + dyz)/2 − dz² is +0.01, with z along the axis of Vzz. These counts move charge from anions to cations, so they compare only between sites with like neighbours, and to about 0.03 electron. A positive imbalance makes Vzz more positive, but uneven p orbitals, which aren't counted, often outweigh it."]}, "run_times": {"this_property": ["r²SCAN single point with electric field gradients, 2 runs (24 atoms, spin-polarised): 3.7 min (270 k-points) and 5.2 min (528 k-points) on 16 vCPUs (Intel Xeon).", "r²SCAN single point (24 atoms, 270 k-points, spin-polarised): 2.7 min on 16 vCPUs (Intel Xeon).", "Together these used 3.1 vCPU-hours."]}}